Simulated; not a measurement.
{"formula": "TlPH2Se2", "space_group": "C2/m", "property": "Bader charges", "method": {"name": "r²SCAN+rVV10, with Bader's analysis of the density", "program": "our DFT code", "known_error": "In our tests on over 100 crystals, our DFT code's and VASP's mean charges of an element differed by 0.01 e in the median, and by about 0.3 e at most, in perchlorates, where our DFT code's match a calculation with all the electrons."}, "notes": ["A Bader charge is not an oxidation state: in a salt it's usually smaller, and in an alloy it also counts how the atoms share the space.", "Our own script averages the atoms' charges, and gives any maximum of the density on a bond between two like atoms of a non-metal or metalloid to those atoms.", "The values leave out spin–orbit coupling.", "The remaining notes are on the crystal's structure and ground state.", "The gap in r²SCAN+rVV10 is typically 20 to 30% too narrow, by our tests.", "With spin–orbit coupling a gap in r²SCAN+rVV10 is usually too narrow, so it needn't be nearer the real one than the gap without."], "caution": "The crystal's structure or ground state is in some doubt; see the notes after the results.", "structure": {"cell": {"a": 11.242, "b": 7.84, "c": 7.156, "beta": 125.91}, "sites": [["Tl", "4g", 0, 0.2567, 0], ["P", "4i", 0.3233, 0, 0.4279], ["H", "8j", 0.0815, 0.3601, 0.4547], ["Se", "4i", 0.158, 0, 0.4907], ["Se", "4i", 0.2524, 0, 0.0749]], "relaxed_in": "r²SCAN+rVV10", "starting_structure": "a calculated one, made by putting other elements into a structure from the Materials Project or the Crystallography Open Database and relaxing it with the learned potential PET-OMat"}, "values": {"mean_charges_e": {"Tl": 0.59, "P": 1.45, "H": -0.52, "Se": -0.5}, "mean_basin_volumes_Å3": {"Tl": 30.8, "P": 11.9, "H": 8.3, "Se": 34.2}}, "ground_state": {"method": "r²SCAN+rVV10", "program": "our DFT code", "energy_above_hull_meV_per_atom": 14, "magnetic_order": "none"}, "notes_on_the_results": {"notes": ["The remaining notes are on the crystal's structure and ground state.", "The crystal's relaxation moved far from the starting structure."]}, "run_times": {"this_property": ["Our DFT code, r²SCAN+rVV10 single point with Bader charges (12 atoms, 144 k-points): 14 s on 16 vCPUs (Intel Xeon)."]}}